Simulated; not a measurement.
{"formula": "BaYFe2O5", "space_group": "Pmma", "property": "orbital make-up of the electronic states", "method": {"name": "r²SCAN+U (U = 2.5 eV on Fe), with Löwdin's projections of the states", "program": "our DFT code", "known_error": "In our tests on eleven compounds of Cr to Ni, VASP's U, which acts on other orbitals than our DFT code's, gave the d states 1 to 9 points more of the valence edge, in one made the lowest empty state another band's, and moved the d states' centre up by up to 0.4 eV and the anion's p down by up to 0.6 in the five where those were compared, while another choice of orbitals often changes a share by 10 to 60% of itself."}, "notes": ["Our DFT code projects the states on free atoms' orbitals, made orthogonal by Löwdin's method, and our own script averages over energy, so counts and shares are approximate.", "A shell's centre is the mean energy of the middle 80% of its filled states, over all its element's atoms, and its marks are the means around their 10% and 90% points. Its count includes its share of the bonds, so a formally empty shell has one too.", "What a shell has below the lowest energy that is counted, as in the 2s bands of N, O and F, is left out, so its count can be short.", "Energies are from the valence-band top, and states are counted down to −12 eV, or −17 for Ba 5p. A shell may have gaps between its marks, so its centre is a mean and needn't be a level. Weight in a distant band can pull a mark far out, and the centre too.", "The U lowers the filled states of the shell that it acts on and raises the empty ones, so these figures depend on its size.", "The shares of the highest filled and the lowest empty state are means over any states that are degenerate with them. Those within 0.3 eV can differ, since a flatter band nearby can outweigh that state.", "The rest of the states lies in shells that aren't named, such as most elements' outer s, or in no orbital, as between the atoms. Most metals' empty p shells aren't projected on, so their neighbours' counts and shares take in part of that weight.", "The empty d shell of Ba is projected on for the shares, and not for the counts.", "The d shells of Ba and Y are wide enough to take in part of the neighbours' states, so their weight in the filled states can be too high.", "These states are calculated without spin–orbit coupling, which would split Ba 5p.", "The remaining notes are on the crystal's structure and ground state.", "In our tests on oxides, the gap in r²SCAN with a U missed measured ones by 0.5 eV on average, and was about as often too wide as too narrow.", "r²SCAN+U can choose the wrong magnetic order, or give one to a crystal that really has none."], "caution": "The crystal's structure or ground state is in some doubt; see the notes after the results.", "structure": {"cell": {"a": 8.069, "b": 3.844, "c": 7.568}, "sites": [["Ba", "2a", 0, 0, 0], ["Y", "2c", 0, 0, 0.5], ["Fe", "2f", 0.25, 0.5, 0.255], ["Fe", "2f", 0.25, 0.5, 0.731], ["O", "2e", 0.25, 0, 0.3143], ["O", "2e", 0.25, 0, 0.6775], ["O", "2f", 0.25, 0.5, 0.0051], ["O", "4j", 0.0127, 0.5, 0.3126]], "relaxed_in": "r²SCAN+U (U = 2.5 eV on Fe)", "starting_structure": "a measured one from the Crystallography Open Database"}, "values": {"filled_shells": {"Ba 5p": {"electrons_per_atom": 5.9, "centre_eV": -12.65, "lower_mark_eV": -12.9, "upper_mark_eV": -11.7}, "Y 4d": {"electrons_per_atom": 1.2, "centre_eV": -4.28, "lower_mark_eV": -6.3, "upper_mark_eV": -2.4}, "Fe 3d": {"electrons_per_atom": 6.0, "centre_eV": -4.84, "lower_mark_eV": -7.4, "upper_mark_eV": -1.1}, "O 2p": {"electrons_per_atom": 5.1, "centre_eV": -3.69, "lower_mark_eV": -6.1, "upper_mark_eV": -2.0}}, "shares_within_0.3_eV_of_the_valence_band_top_percent": {"Fe 3d": 79, "O 2p": 18, "Ba 5d": 1, "Y 4d": 1, "the rest": 2}, "shares_within_0.3_eV_of_the_conduction_band_bottom_percent": {"Fe 3d": 62, "Y 4d": 14, "O 2p": 14, "Ba 5d": 1, "the rest": 9}, "shares_of_the_highest_filled_state_percent": {"Fe 3d": 75, "O 2p": 23, "Y 4d": 1, "the rest": 2}, "shares_of_the_lowest_empty_state_percent": {"Fe 3d": 60, "Y 4d": 19, "O 2p": 12, "the rest": 9}}, "ground_state": {"method": "r²SCAN+U", "program": "our DFT code", "energy_above_hull_meV_per_atom": 19, "magnetic_order": "antiferromagnetic"}, "notes_on_the_results": {"notes": ["The highest energy at which Ba 5p holds most of the states is −12.25 eV, and the next band begins 4.60 eV above that.", "The remaining notes are on the crystal's structure and ground state.", "The lowest calculated mixture of competing phases rests on the fitted energy of Fe, with which that metal's compounds are usually off by 0.1 eV for each of its atoms, and seldom by over 0.3. Alloys and other metal-rich compounds of Fe are left out in r²SCAN+U, and one of them might lower the mixture.", "The electrons with a U may settle in several states, and this is the lowest that a search found in this cell."]}, "run_times": {"this_property": ["Our DFT code, r²SCAN+U single point with density of states, 2 runs (36 atoms, 48 k-points, 448-point k-mesh for the density of states, spin-polarised): 1.9 to 2.2 min each on 16 vCPUs (AMD EPYC).", "Of these, the runs added for the analysis of the shells (methods run: r²SCAN+U) used 30 vCPU-minutes.", "Of these, the runs added for the analysis of the band edges (methods run: r²SCAN+U) used 36 vCPU-minutes.", "A calculation may also rest on runs that weren't added for it."]}}